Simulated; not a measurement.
{"property": "core-level binding energies and their shifts (XPS)", "surface": "bare AlN(10-10)", "species": "MoO2Cl2 (dichlorodioxomolybdenum), adsorbed whole. Its Mo is bonded to 1 N of the surface; 1 of its Cl is bonded to 1 Al of the surface; 1 of its O is bonded to 1 Al of the surface.", "structure_from": "r²SCAN+rVV10 in our DFT code relaxed it, after a search with a learned potential. It's the lowest structure found in which the adsorbate stays whole, but the search also met a lower product of a reaction. In that functional it lies at -4.54 eV from the clean slab and the free adsorbate.", "series": ["Core levels after adsorption of compounds of Mo on bare AlN(10-10), changing the ligands", "Core levels after adsorption of MoO2Cl2 on the bare nonpolar faces of hexagonal semiconductors, changing the compound", "Core levels after adsorption of MoO2Cl2 on AlN(10-10), changing how the surface is ended"], "slab": "The slab was cut from the bulk crystal, with 4 bilayers and a bare, relaxed back. The lowest 2 are held. Here its cell has 48 Al, 48 N, Mo, 2 O and 2 Cl in all, on 0.93 nm², which makes 1.08 of the added species per nm².", "definition": "A binding energy is the energy that takes one electron out of that atom's core shell, with the other electrons relaxed and the nuclei held, as in the main line of an X-ray photoelectron spectrum (XPS). It counts from the clean face's vacuum level, with the substrate's own lines held where they are on the clean face, as spectra are aligned in practice. A measured spectrum counts from the sample's Fermi level, and so lies several eV lower, so it's the distances between the lines here, the substrate's included, that compare with one. A shift is this line less the other, so that a positive one is a higher binding energy. Its initial-state part is the change in the depth of the shell's Kohn–Sham level without a hole, and its final-state part is the rest, which is negative where the hole is better screened. Satellites, multiplets and vibrations are left out.", "method": "Plane-wave PAW DFT in VASP 6.6.1, in r²SCAN, HSE06 and PBEsol, all on that one structure, with a cutoff of 450 eV, real-space projectors, Gaussian smearing of 0.05 eV, the Γ point, and the Coulomb kernel cut off across the vacuum. The PAW files are Al_GW, N_GW, Mo_sv, O and Cl_GW. Each energy is the difference of two self-consistent total energies, with and without the hole (ΔSCF). The hole is spherical and has no spin, and the rest of the core is frozen. The runs have no spin. The electron leaves the slab. Our own classical correction turns the thin slab, with a hole in every cell, into a thick solid with one hole. It treats the hole as a charge in a layered dielectric (after Komsa and Pasquarello, Phys. Rev. Lett. 110, 095505, 2013), whose permittivity is the slab's own answer to a field in r²SCAN. With a hole the bands' fillings are held, with few or no empty bands, so VASP's warnings of too few bands and of their order are expected. The energy is minimised until a step gains under 3 meV, or for at most 16 steps (twice, if those still gain over 30), in PBEsol from the ground state's orbitals, and then in each other functional from the last one's. That aims at the state which grows out of the ground state, though where the hole pulls an empty level down, electrons can drift into it. Charges are Bader's, from critic2, and count the hole's own. They're only a rough guide to a shift, since a hole makes its atom's basin swell, and the border between two atoms of one element moves easily. So a species' gain of Bader electrons overstates what the hole draws from the slab, most of all where its atom is bonded to the surface. A bond here is a distance within about 0.4 Å of the sum of two covalent radii.", "scale": "", "known_errors": "Our lab check was on OH, water and small molecules on oxides, half of them on TiO₂. r²SCAN missed 14 measured shifts between two lines of one element in one sample by 0.30 eV on average, or 11% of their mean size (HSE06 by 0.31 eV and PBEsol by 0.29 eV), and by 1.1 at most, and had the right sign in 14 of the 14 of 0.2 eV or more. It missed 4 distances between lines of unlike elements by 0.34 eV on average, or 0.16% (HSE06 by 0.26 eV and PBEsol by 0.53 eV), and by 0.5 at most. That met our own marks. It had no case like this one, with such a species on this sort of substrate, so these values' errors may be larger. A transition metal's own line in a compound is less sure: r²SCAN missed 6 measured shifts of Ti, Cr, Fe and Co between gases by 0.45 eV on average, or 18% (HSE06 by 0.30 eV). The scale of Mo and Al is set in a metallic crystal, and carries over to other materials less well. On such scales r²SCAN's binding energies of gases were off from measurements by -0.1 to +0.1 eV for Sn, -1.2 to -0.3 eV for Ti, -1.1 to -0.3 eV for Cr, +0.3 to +0.4 eV for Fe and +0.2 to +0.9 eV for Co (at most 0.3%), and no other element was tested. A distance between such a line and another element's has that error too, and shifts between like compounds should be surer. On the molecules by which we chose the PAW files, r²SCAN's shifts differed on average from those of all-electron PySCF, whose whole core relaxes, by 0.17 eV for Mo (3%; 4 molecules; 0.04 eV in the final-state part alone), 0.09 eV for Cl (3%; 7 molecules; 0.03 eV in the final-state part alone), 0.03 eV for O (2%; 8 molecules; 0.05 eV in the final-state part alone), 0.15 eV for Al (6%; 6 molecules; 0.09 eV in the final-state part alone) and 0.04 eV for N (1%; 8 molecules; 0.02 eV in the final-state part alone). In tests on a few insulators and semiconductors, a line moved by 0.03 eV on average and 0.16 at most with the holes twice as far apart, at the same coverage (21 holes, in PBEsol); by 0.03 eV on average and 0.10 at most with a thicker slab (9 holes, in PBEsol); by 0.01 eV on average and 0.08 at most with a finer k-mesh (15 holes, in PBEsol); by 0.03 eV on average and 0.13 at most with a cutoff of 600 eV and exact projectors (9 holes, in r²SCAN). Between our thin slabs of one compound, the distance of the substrate's own lines from each other varies by up to about 0.4 eV (0.7 in SrTiO₃). No shift of a surface species from a free molecule was checked against measurements, and such a one also has the error of the face's vacuum level. The lines are for this coverage, and include the field of the species in the other cells. In three PBEsol tests outside metals, a quarter of the coverage moved a line by 0.14 to 0.37 eV, or 14 to 27% of the species' change to the vacuum level. A line also depends on its structure: bonds 0.02 Å shorter moved one molecule's Hf 4f by 0.22 eV.", "doubts_on_the_structure": ["It counts as whole, but has 1 Mo–Cl bond stretched by over 18%, and so has gone part of the way to a reaction."], "substrate": {"about": "Its own lines are of a hole on one atom near the clean slab's middle, which is only 4 Å under its outermost atoms, moved by their initial-state shifts to the mean of that element's atoms there.", "binding_energy_eV": {"Al 2p3/2": {"r²SCAN": 77.53, "HSE06": 77.4, "PBEsol": 77.48}, "N 1s": {"r²SCAN": 401.11, "HSE06": 401.12, "PBEsol": 401.35}}, "electronic_permittivity_in_the_slab's_middle_in_r²SCAN": 4.3, "change_of_the_vacuum_level_from_the_clean_face's_in_r²SCAN_eV": 0.64}, "lines": [{"line": "Mo 3d5/2", "atom": "Mo1", "which_is": "Mo in MoO2Cl2, bonded to 2 O and 2 Cl, and to N of the surface", "atoms_like_it_with_itself": 1, "bond_lengths_ang": {"O": [1.67, 1.78], "Cl": [2.27, 2.8], "surface N": [1.94]}, "height_over_the_clean_face's_outermost_heavy_atom_ang": 2.0, "rerun": "So r²SCAN and HSE06 were run again from r²SCAN's own ground state, which stops sooner, with less of that transfer, and those are the values here. Where a transfer is real, the first value may be the better one. PBEsol's correction for the images takes the new dipole too. At first r²SCAN gave 236.61 eV.", "doubt": "Its energy was slow to settle, probably as electrons drifted into a level that the hole pulls down. So every functional's value may include some or all of that transfer, and a measured line may be split, or lie higher. The functionals differ by over 1 eV, which is far more than usual.", "binding_energy_eV": {"r²SCAN": 237.01, "HSE06": 237.71, "PBEsol": 236.52}, "shifts": [{"from": "free MoO2Cl2's Mo bonded to 2 O and 2 Cl", "eV": {"r²SCAN": -2.6, "HSE06": -2.56, "PBEsol": -2.62}, "initial-state_part_in_r²SCAN_eV": -0.26, "final-state_part_in_r²SCAN_eV": -2.34}], "in_r²SCAN": {"bader_charge_without_and_with_the_hole_e": [2.48, 2.11], "species'_gain_of_bader_electrons_with_the_hole": 0.73, "correction_for_the_hole's_images_already_included_eV": 3.44}}, {"line": "Cl 2p3/2", "atom": "Cl2", "which_is": "Cl in MoO2Cl2, bonded to Mo, and to Al of the surface", "atoms_like_it_with_itself": 1, "bond_lengths_ang": {"Mo": [2.8], "surface Al": [2.18]}, "height_over_the_clean_face's_outermost_heavy_atom_ang": 2.2, "binding_energy_eV": {"r²SCAN": 204.2, "HSE06": 204.2, "PBEsol": 204.22}, "shifts": [{"from": "free MoO2Cl2's Cl bonded to Mo", "eV": {"r²SCAN": -2.34, "HSE06": -2.39, "PBEsol": -2.35}, "initial-state_part_in_r²SCAN_eV": -1.22, "final-state_part_in_r²SCAN_eV": -1.12}], "in_r²SCAN": {"bader_charge_without_and_with_the_hole_e": [-0.77, -0.02], "species'_gain_of_bader_electrons_with_the_hole": 0.17, "correction_for_the_hole's_images_already_included_eV": 3.66}}, {"line": "O 1s", "atom": "O3", "which_is": "O in MoO2Cl2, bonded to Mo, and to Al of the surface", "atoms_like_it_with_itself": 1, "bond_lengths_ang": {"Mo": [1.78], "surface Al": [1.84]}, "height_over_the_clean_face's_outermost_heavy_atom_ang": 1.6, "rerun": "So r²SCAN and HSE06 were run again from r²SCAN's own ground state, which stops sooner, with less of that transfer, and those are the values here. Where a transfer is real, the first value may be the better one. PBEsol's correction for the images takes the new dipole too. At first r²SCAN gave 535.95 eV.", "doubt": "Its energy was slow to settle, probably as electrons drifted into a level that the hole pulls down. So every functional's value may include some or all of that transfer, and a measured line may be split, or lie higher. ", "binding_energy_eV": {"r²SCAN": 536.23, "HSE06": 536.25, "PBEsol": 536.29}, "shifts": [{"from": "free MoO2Cl2's O bonded to Mo", "eV": {"r²SCAN": -2.16, "HSE06": -2.19, "PBEsol": -2.17}, "initial-state_part_in_r²SCAN_eV": -0.74, "final-state_part_in_r²SCAN_eV": -1.42}], "in_r²SCAN": {"bader_charge_without_and_with_the_hole_e": [-1.13, -0.73], "species'_gain_of_bader_electrons_with_the_hole": 0.34, "correction_for_the_hole's_images_already_included_eV": 3.58}}, {"line": "Cl 2p3/2", "atom": "Cl4", "which_is": "Cl in MoO2Cl2, bonded to Mo", "atoms_like_it_with_itself": 1, "bond_lengths_ang": {"Mo": [2.27]}, "height_over_the_clean_face's_outermost_heavy_atom_ang": 3.4, "doubt": "Its energy was slow to settle, probably as electrons drifted into a level that the hole pulls down. So every functional's value may include some or all of that transfer, and a measured line may be split, or lie higher. ", "binding_energy_eV": {"r²SCAN": 204.11, "HSE06": 204.2, "PBEsol": 204.12}, "shifts": [{"from": "free MoO2Cl2's Cl bonded to Mo", "eV": {"r²SCAN": -2.44, "HSE06": -2.39, "PBEsol": -2.45}, "initial-state_part_in_r²SCAN_eV": -0.9, "final-state_part_in_r²SCAN_eV": -1.54}], "in_r²SCAN": {"bader_charge_without_and_with_the_hole_e": [-0.47, 0.12], "species'_gain_of_bader_electrons_with_the_hole": 0.35, "correction_for_the_hole's_images_already_included_eV": 3.81}}, {"line": "O 1s", "atom": "O5", "which_is": "O in MoO2Cl2, bonded to Mo", "atoms_like_it_with_itself": 1, "bond_lengths_ang": {"Mo": [1.67]}, "height_over_the_clean_face's_outermost_heavy_atom_ang": 2.7, "rerun": "So r²SCAN and HSE06 were run again from r²SCAN's own ground state, which stops sooner, with less of that transfer, and those are the values here. Where a transfer is real, the first value may be the better one. PBEsol's correction for the images takes the new dipole too. At first r²SCAN gave 535.93 eV.", "doubt": "Its energy was slow to settle, probably as electrons drifted into a level that the hole pulls down. So every functional's value may include some or all of that transfer, and a measured line may be split, or lie higher. ", "binding_energy_eV": {"r²SCAN": 536.25, "HSE06": 536.35, "PBEsol": 536.29}, "shifts": [{"from": "free MoO2Cl2's O bonded to Mo", "eV": {"r²SCAN": -2.14, "HSE06": -2.09, "PBEsol": -2.17}, "initial-state_part_in_r²SCAN_eV": -0.43, "final-state_part_in_r²SCAN_eV": -1.71}], "in_r²SCAN": {"bader_charge_without_and_with_the_hole_e": [-0.73, -0.49], "species'_gain_of_bader_electrons_with_the_hole": 0.42, "correction_for_the_hole's_images_already_included_eV": 3.64}}, {"line": "Al 2p3/2", "atom": "Al6", "which_is": "surface Al bonded to 3 N, and to O of the species", "atoms_like_it_with_itself": 1, "bond_lengths_ang": {"N": [1.78, 1.9, 1.9], "species O": [1.84]}, "height_over_the_clean_face's_outermost_heavy_atom_ang": 0.0, "binding_energy_eV": {"r²SCAN": 77.85, "HSE06": 77.75, "PBEsol": 77.78}, "shifts": [{"from": "the substrate's own line", "eV": {"r²SCAN": 0.31, "HSE06": 0.35, "PBEsol": 0.3}, "initial-state_part_in_r²SCAN_eV": 0.13, "final-state_part_in_r²SCAN_eV": 0.18}], "in_r²SCAN": {"bader_charge_without_and_with_the_hole_e": [2.41, 2.74], "correction_for_the_hole's_images_already_included_eV": 3.39}}, {"line": "N 1s", "atom": "N7", "which_is": "surface N bonded to 3 Al, and to Mo of the species", "atoms_like_it_with_itself": 1, "bond_lengths_ang": {"Al": [1.96, 1.97, 1.97], "species Mo": [1.94]}, "height_over_the_clean_face's_outermost_heavy_atom_ang": 0.1, "binding_energy_eV": {"r²SCAN": 402.23, "HSE06": 402.35, "PBEsol": 402.41}, "shifts": [{"from": "the substrate's own line", "eV": {"r²SCAN": 1.13, "HSE06": 1.23, "PBEsol": 1.05}, "initial-state_part_in_r²SCAN_eV": 1.39, "final-state_part_in_r²SCAN_eV": -0.26}], "in_r²SCAN": {"bader_charge_without_and_with_the_hole_e": [-1.96, -1.57], "correction_for_the_hole's_images_already_included_eV": 3.52}}, {"line": "Al 2p3/2", "atom": "Al8", "which_is": "surface Al bonded to 3 N, and to Cl of the species", "atoms_like_it_with_itself": 1, "bond_lengths_ang": {"N": [1.84, 1.85, 1.96], "species Cl": [2.18]}, "height_over_the_clean_face's_outermost_heavy_atom_ang": 0.0, "binding_energy_eV": {"r²SCAN": 78.81, "HSE06": 78.73, "PBEsol": 78.66}, "shifts": [{"from": "the substrate's own line", "eV": {"r²SCAN": 1.28, "HSE06": 1.33, "PBEsol": 1.18}, "initial-state_part_in_r²SCAN_eV": 1.18, "final-state_part_in_r²SCAN_eV": 0.1}], "in_r²SCAN": {"bader_charge_without_and_with_the_hole_e": [2.41, 2.66], "correction_for_the_hole's_images_already_included_eV": 3.44}}], "agreement_of_the_functionals": {"shifts_whose_sign_they_agree_on": 8, "shifts_whose_sign_they_disagree_on": 0, "their_mean_span": "0.08 eV, or 5% of the shifts' mean size"}, "clean_face's_top_atoms'_binding_energies_in_r²SCAN_eV": ["N bonded to 3 Al, 0.0 Å deep: 400.17", "Al bonded to 3 N, 0.2 Å deep: 78.31", "Al bonded to 4 N, 0.8 Å deep: 77.14", "N bonded to 4 Al, 0.8 Å deep: 401.69"], "structure": {"about": "In Å, with z along the outward normal. The atoms with lines are numbered, and the rest of the species and the slab's nearest atoms follow.", "cell_ang": [[10.556, 0.0, 0.0], [-4.685, 8.773, 0.0], [0.0, 0.0, 23.0]], "atoms": ["Mo1 0.00 0.00 0.00", "Cl2 1.14 -2.55 0.23", "O3 -0.81 1.54 -0.35", "Cl4 -1.46 -0.92 1.47", "O5 1.42 0.45 0.74", "Al6 -1.21 2.36 -1.94", "N7 0.32 -0.49 -1.85", "Al8 1.24 -2.23 -1.92", "N -2.04 3.94 -2.00", "N 0.11 -3.38 -2.82", "N 2.84 -1.93 -2.79", "N -2.21 0.99 -2.81", "N 0.49 2.44 -2.79", "Al -1.39 -0.69 -2.80", "Al 1.45 0.82 -2.78", "Al -3.67 3.70 -2.75", "Al -0.93 5.16 -2.73", "N -2.40 -1.93 -1.95", "Al -2.51 1.56 -4.62", "Al 0.20 3.00 -4.61", "Al -3.93 0.91 -2.16", "Al 1.52 3.82 -2.15", "Al -1.58 -3.49 -2.15", "N 3.05 0.98 -1.97", "Al -0.16 -2.86 -4.63", "Al 2.56 -1.41 -4.61", "Al 3.88 -0.57 -2.15", "N 1.66 0.26 -4.59", "N -1.04 -1.18 -4.60", "N -4.76 2.45 -1.98", "N -3.42 3.21 -4.62", "N -0.67 4.68 -4.61"]}, "run_times": ["the ground state of a slab in VASP, in PBEsol and then r²SCAN and then HSE06, with its answer to a field (101 atoms): 540 s on 16 vCPUs (AMD EPYC).", "a core hole of a slab in VASP, in PBEsol and then r²SCAN and then HSE06, 8 runs (101 atoms): 379 to 680 s each on 16 vCPUs (AMD EPYC, Intel Xeon).", "a core hole of a slab in VASP, in r²SCAN and then HSE06, 3 runs (101 atoms): 459 to 572 s each on 16 vCPUs (AMD EPYC, Intel Xeon)."]}